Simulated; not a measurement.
{"material": "amorphous Si₈₃Zn₁₇ oxide", "family": "silicate glasses and oxynitrides", "design": {"base": "Si", "second": "Zn", "second_percent": 17, "third": null, "third_percent": 0, "fourth": null, "fourth_percent": 0, "nitrogen": 0}, "nominal_atomic_percent": {"O": 64.66, "Si": 29.33, "Zn": 6.01}, "method": "The learned potential PET-MAD-S 1.6 cooled 6 melts of about 99 atoms (starting temperature 4100 to 4400 K) at 91 to 98 K/ps, with its pressure corrected to DFT's, to 45% of their starting temperature, and then to 300 K in a few ps. r²SCAN+rVV10 then relaxed each glass's atoms and volume at 0 K. Springs kept the hot anions from pairing. So fast a quench leaves more disorder than a real glass has, and the composition may really crystallise or unmix. VASP then calculated the cells in r²SCAN+rVV10 at one k-point, without spin. A cell counts as relaxed if no force is over 0.15 eV/Å. A learned potential proposes how the ions follow a strain or a field, and directions in which it slides are pinned. That can leave one cell's modulus a fifth too high. The moduli are Voigt's averages, an upper bound. Neighbours are counted within 1.32 times the cation's usual distance to its three nearest anions, and their means are over the cations. The mean bond length averages each kind of bond's median. The formation energy is from the elements' crystals and molecules, whose runs had their own cutoff and k-meshes, with no correction. The electrons' responses are plain r²SCAN's. The spectrum is of independent electrons on a finer mesh, with the empty bands raised by HSE06's shift. Tauc's line is fitted where α is 30,000 to 200,000 per cm, and no gap is given where it ends well below the cells' lowest transitions. The index is at 633 nm, from ε∞ in a finite field, with that spectrum's dispersion.", "check_against_measurements": {"summary": "Against measurements on dense films and bulk glasses of oxides and oxynitrides, this method's mean error, and its root-mean-square error in a change, were: density 1% low and 5% (45 cases); Young's modulus 18% low and 21% (29 cases); index 1% high and 3% (34 cases); dielectric constant κ 3% low and 37% (76 cases); Tauc gap 13% low and 23% (31 cases, and 1 with no value). Over amorphous materials of all sorts, they were 1% high and 2% for 50 bond lengths, and 1% high and 13% for 53 coordination numbers. No formation energy or thermal conductivity was compared.", "properties": {"density": {"bar": "met", "least_change_taken_as_resolved": "12%"}, "Young's modulus": {"bar": "missed, with an error in a change of 21% (23% among films), against a bar of 11% and 64% for predicting no change", "least_change_taken_as_resolved": "26%"}, "refractive index": {"bar": "missed, with an error in a change of 4.1% among films, against a bar of 3.5% and 19% for predicting no change", "least_change_taken_as_resolved": "7%"}, "dielectric constant κ": {"bar": "missed, with an error in a change of 37% (45% among films), against a bar of 15% and 90% for predicting no change", "least_change_taken_as_resolved": "57%"}, "Tauc gap": {"bar": "missed, with an error in a change of 23%, against a bar of 9% and 39% for predicting no change", "least_change_taken_as_resolved": "26%"}, "mean bond length": {"bar": "missed, with an error in a change of 2.7% among films, against a bar of 2% and 22% for predicting no change", "least_change_taken_as_resolved": "4%"}, "mean coordination number": {"bar": "missed, with an error in a change of 13% (15% among films), against a bar of 10% and 69% for predicting no change", "least_change_taken_as_resolved": "17%"}}}, "density_g_per_cm3": {"mean": 2.533, "standard_error": 0.06, "cells": 6}, "youngs_modulus_gpa": {"mean": 62.283, "standard_error": 4.847, "cells": 6}, "refractive_index": {"mean": 1.502, "standard_error": 0.018, "cells": 4}, "static_dielectric_constant": {"mean": 4.983, "standard_error": 0.44, "cells": 4}, "tauc_gap_ev": {"mean": 5.384, "standard_error": 0.099, "cells": 4}, "mean_coordination": {"mean": 3.976, "standard_error": 0.025, "cells": 6}, "mean_bond_length_angstrom": {"mean": 1.682, "standard_error": 0.003, "cells": 6}, "formation_energy_ev_per_atom": {"mean": -2.775, "standard_error": 0.003, "cells": 6}, "reuss_lower_bound_on_youngs_modulus_gpa": 55.684, "neighbours": {"O": {"Si": {"number": 1.815, "median_distance_angstrom": 1.623}, "Zn": {"number": 0.359, "median_distance_angstrom": 1.982}}, "Si": {"O": {"number": 4.006, "median_distance_angstrom": 1.623}}, "Zn": {"O": {"number": 3.833, "median_distance_angstrom": 1.982}}}, "spectrum": {"note": "Near and below the gap it includes the defect states that so fast a quench leaves.", "photon_energy_ev": [4.4, 4.9, 5.4, 5.9, 6.4, 6.9, 7.4, 7.9, 8.4], "epsilon_2": [0.0, 0.0, 0.014, 0.03, 0.095, 0.146, 0.26, 0.343, 0.415]}, "notes_on_the_results": {"remarks": ["HSE06's highest filled and lowest empty levels at Γ, which may be a defect's, lie 5.57, 5.29, 5.19, 5.19 eV apart in the cells. It puts the six levels on each side of the gap 1.29 eV further apart, on average, than r²SCAN does.", "Tauc's line is fitted to the cells' mean r²SCAN spectrum of independent electrons, raised by that much, where α is 30,000 to 200,000 cm⁻¹. α first reaches 10,000 cm⁻¹ at 6.10 eV and 100,000 cm⁻¹ at 8.40 eV.", "The cells' own indices are 1.550, 1.469, 1.504, 1.484, and those cells' mean density is 2.526 g/cm³."]}, "run_times": ["melt and quench on the learned potential PET-MAD-S 1.6, 6 runs (99 atoms): 3,262 to 10,519 s each on 4 vCPUs (AMD EPYC, Intel Xeon).", "r²SCAN+rVV10 relaxation in VASP, 6 runs (99 atoms): 401 to 2,779 s each on 16 vCPUs (AMD EPYC, Intel Xeon).", "r²SCAN response to a field in VASP, 4 runs (99 atoms): 768 to 1,170 s each on 16 vCPUs (Intel Xeon).", "r²SCAN response to a field in VASP (again, by damped steps, as the Born charges had missed their sum rule), 2 runs (99 atoms): 854 to 1,179 s each on 16 vCPUs (AMD EPYC).", "r²SCAN+rVV10 force constants in VASP, 4 runs (99 atoms): 790 to 1,232 s each on 16 vCPUs (AMD EPYC, Intel Xeon).", "r²SCAN+rVV10 elastic constants in VASP, 6 runs (99 atoms): 1,498 to 4,752 s each on 16 vCPUs (AMD EPYC, Intel Xeon).", "HSE06 levels in VASP, 4 runs (99 atoms): 138 to 166 s each on 16 vCPUs (AMD EPYC, Intel Xeon).", "r²SCAN optical spectrum in VASP, 4 runs (99 atoms): 443 to 949 s each on 16 vCPUs (AMD EPYC, Intel Xeon)."]}